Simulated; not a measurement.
{"material": "monolayer GaSe on TaC(100)", "family": "contacts to monolayer semiconductors", "design": {"channel": "GaSe", "contact": "TaC", "face": null}, "system": "monolayer GaSe on TaC(100)", "channel": "GaSe", "contact": "TaC", "contact_structure": "rock salt", "contact_face": "(100)", "method": "One unstrained sheet on a slab of the contact, relaxed in r²SCAN+rVV10 by our DFT code, with 0.1 eV of Gaussian smearing, from a structure that the learned potential PET-MAD had chosen and relaxed. The free sheet's HSE06 band edges, with spin–orbit shifts from r²SCAN in VASP, are placed by the electrostatic potential at the sheet's innermost atoms. The values are the cells' weighted mean.", "check_against_measurements": {"summary": "Against published spectra of 18 monolayers on clean conductors (such as those of Bruix et al.), hole barriers were 0.20 eV off (root mean square, and 0.64 at worst), and the change from one channel to another 0.13 eV off, while three monolayer transistors' electron barriers (Xing et al. and Liu et al.) were 0.16 to 0.63 eV under the calculated ones. The change from one contact to another is much less sure: in those spectra it was 0.23 eV off, no better than predicting no change (0.20), and in devices, mostly of thicker flakes that were calculated as one sheet, it was 0.34 eV off against 0.42, a gain that rests on one laboratory's series, with only 5 of 14 large calculated changes measured at half their size or more. One more measured contact gave no result, as its relaxation didn't settle. A later comparison, with one spectrum each of MoSSe, WSSe, PtTe₂, phosphorene, arsenene and PbI₂ (such as that of Sakano et al.), was worse: their hole barriers were 0.38 eV off (0.73 for phosphorene), and a change of channel 0.41 eV, against 0.73 for predicting none. Beyond those, only the dichalcogenides of Mo and W, PtSe₂, InSe and GaSe were compared. The other properties, the metallic compounds and most of the other contacts weren't.", "properties": {"electron barrier": {"bar": "missed, with an error of 0.23 eV in a change of contact in spectra, against 0.20 for predicting no change, though it met the bar in devices and, over all the spectra, for a change of channel", "least_change_taken_as_resolved": "0.45 eV"}, "hole barrier": {"bar": "missed, with an error of 0.23 eV in a change of contact in spectra, against 0.20 for predicting no change, though it met the bar in devices and, over all the spectra, for a change of channel", "least_change_taken_as_resolved": "0.45 eV"}}, "failed": {"a barrier's change between two contacts, against spectra": "an error in a change of 0.23 eV, against a bar of 0.40 and 0.20 for predicting no change, though it beat that against devices"}}, "limits": "This is an ideal, clean and static contact to an undoped sheet, unlike a metal that is evaporated straight onto one. The free sheet's edges are moved rigidly, which leaves out the contact's screening of the gap and the mixing of their states. Barriers read from transistors can be far lower. Only pure Fe, Co and Ni have spin, and no charge density wave is looked for, though a contact's free top layer can relax into one. The sheet can shift one thin slab's work function by up to about 0.3 eV.", "caution": "Some of these results are doubtful; see the notes after them.", "definitions": "The electron barrier is the sheet's conduction edge less the Fermi level, and the hole barrier the Fermi level less its valence edge. The spacing is between the two facing planes of atoms. The work of separation parts the two without letting either relax.", "free_sheet": {"structure": "GaSe type", "lattice_A": [3.75, 3.75], "ionisation_energy_eV": 6.312, "electron_affinity_eV": 3.324}, "values": {"electron_barrier_eV": 0.392, "hole_barrier_eV": 2.596, "work_function_of_slab_underside_eV": 3.669, "vacuum_level_change_on_adding_sheet_eV": 0.079, "rigid_work_of_separation_J_per_m2": 0.644, "spacing_between_outer_planes_A": 2.921}, "cells": [{"contact_thickness": "4 planes", "contact_strains": [0.0312, -0.0077], "area_A2": 60.9, "weight": 0.5, "values": {"electron_barrier_eV": 0.381, "hole_barrier_eV": 2.607, "work_function_of_slab_underside_eV": 3.642, "vacuum_level_change_on_adding_sheet_eV": 0.095, "rigid_work_of_separation_J_per_m2": 0.619, "spacing_between_outer_planes_A": 2.95}, "largest_force_eV_per_A": 0.011, "structure_from_learned_potential": {"cell_A": [[-0.0, 6.496, 0.0], [-9.376, -3.248, 0.0], [0.0, 0.0, 28.549]], "symbols": ["Ga", "Ga", "Se", "Se", "Ga", "Ga", "Se", "Se", "Ga", "Ga", "Se", "Se", "Ga", "Ga", "Se", "Se", "Ga", "Ga", "Se", "Se", "Ta", "Ta", "Ta", "Ta", "Ta", "Ta", "C", "C", "C", "C", "C", "C", "Ta", "Ta", "Ta", "Ta", "Ta", "Ta", "C", "C", "C", "C", "C", "C", "Ta", "Ta", "Ta", "Ta", "Ta", "Ta", "C", "C", "C", "C", "C", "C", "Ta", "Ta", "Ta", "Ta", "Ta", "Ta", "C", "C", "C", "C", "C", "C"], "positions_A": [[-11.157, 4.326, 20.348], [-11.154, 4.333, 17.9], [-11.172, 6.522, 21.458], [-11.191, 6.506, 16.77], [-7.438, 4.335, 20.349], [-7.435, 4.345, 17.899], [-7.411, 6.521, 21.476], [-7.373, 6.509, 16.744], [-9.285, 7.626, 20.327], [-9.283, 7.626, 17.872], [-9.294, 9.761, 21.549], [-9.297, 9.773, 16.647], [-3.7, 4.366, 20.335], [-3.699, 4.368, 17.88], [-3.662, 6.516, 21.53], [-3.62, 6.519, 16.67], [-5.512, 7.606, 20.341], [-5.51, 7.61, 17.885], [-5.55, 9.766, 21.518], [-5.597, 9.763, 16.685], [0.005, 0.001, 13.64], [-3.153, 0.001, 13.63], [-6.285, -0.001, 13.605], [-0.005, 3.245, 13.593], [-3.095, 3.246, 13.599], [-6.216, 3.248, 13.626], [-7.811, -1.627, 13.791], [-1.564, 1.622, 13.792], [-4.69, 1.622, 13.788], [-7.814, 1.624, 13.789], [-1.562, 4.871, 13.79], [-4.687, 4.871, 13.787], [-7.813, 1.624, 11.462], [-1.563, 4.872, 11.462], [-4.688, 4.872, 11.462], [-7.813, -1.624, 11.462], [-1.563, 1.624, 11.462], [-4.688, 1.624, 11.462], [-6.25, 3.248, 11.552], [0.0, 0.0, 11.552], [-3.125, 0.0, 11.552], [-6.25, 0.0, 11.552], [0.0, 3.248, 11.552], [-3.125, 3.248, 11.552], [-6.25, 0.0, 9.357], [0.0, 3.248, 9.357], [-3.125, 3.248, 9.357], [-6.25, 3.248, 9.357], [0.0, 0.0, 9.357], [-3.125, 0.0, 9.357], [-4.688, 1.624, 9.245], [-7.813, 1.624, 9.245], [-1.563, 4.872, 9.245], [-4.688, -1.624, 9.245], [-7.813, -1.624, 9.245], [-1.563, 1.624, 9.245], [-4.688, -1.624, 7.204], [-7.813, -1.624, 7.204], [-1.563, 1.624, 7.204], [-4.688, 1.624, 7.204], [-7.813, 1.624, 7.204], [-1.563, 4.872, 7.204], [-3.125, 0.0, 7.0], [-6.25, 0.0, 7.0], [0.0, 3.248, 7.0], [-3.125, 3.248, 7.0], [-6.25, 3.248, 7.0], [0.0, 0.0, 7.0]]}, "structure_after_dft": {"cell_A": [[-0.0, 6.496, 0.0], [-9.376, -3.248, 0.0], [0.0, 0.0, 28.549]], "symbols": ["Ga", "Ga", "Se", "Se", "Ga", "Ga", "Se", "Se", "Ga", "Ga", "Se", "Se", "Ga", "Ga", "Se", "Se", "Ga", "Ga", "Se", "Se", "Ta", "Ta", "Ta", "Ta", "Ta", "Ta", "C", "C", "C", "C", "C", "C", "Ta", "Ta", "Ta", "Ta", "Ta", "Ta", "C", "C", "C", "C", "C", "C", "Ta", "Ta", "Ta", "Ta", "Ta", "Ta", "C", "C", "C", "C", "C", "C", "Ta", "Ta", "Ta", "Ta", "Ta", "Ta", "C", "C", "C", "C", "C", "C"], "positions_A": [[-11.158, 4.356, 20.272], [-11.158, 4.325, 17.847], [-11.17, 6.548, 21.38], [-11.203, 6.489, 16.686], [-7.433, 4.362, 20.27], [-7.433, 4.329, 17.843], [-7.414, 6.548, 21.391], [-7.364, 6.491, 16.674], [-9.288, 7.642, 20.239], [-9.285, 7.592, 17.8], [-9.293, 9.786, 21.45], [-9.301, 9.766, 16.626], [-3.693, 4.388, 20.255], [-3.697, 4.344, 17.82], [-3.664, 6.543, 21.44], [-3.618, 6.507, 16.636], [-5.516, 7.63, 20.26], [-5.51, 7.591, 17.828], [-5.548, 9.792, 21.429], [-5.601, 9.751, 16.642], [0.002, 0.001, 13.658], [-3.14, -0.0, 13.653], [-6.272, -0.001, 13.632], [-0.003, 3.246, 13.612], [-3.107, 3.246, 13.624], [-6.232, 3.247, 13.649], [-7.814, -1.627, 13.765], [-1.562, 1.621, 13.766], [-4.688, 1.622, 13.766], [-7.815, 1.625, 13.768], [-1.562, 4.874, 13.768], [-4.687, 4.871, 13.765], [-7.813, 1.624, 11.481], [-1.563, 4.872, 11.481], [-4.688, 4.872, 11.481], [-7.813, -1.624, 11.481], [-1.563, 1.624, 11.481], [-4.688, 1.624, 11.481], [-6.25, 3.248, 11.583], [0.0, 0.0, 11.583], [-3.125, 0.0, 11.583], [-6.25, 0.0, 11.583], [0.0, 3.248, 11.583], [-3.125, 3.248, 11.583], [-6.25, 0.0, 9.392], [0.0, 3.248, 9.392], [-3.125, 3.248, 9.392], [-6.25, 3.248, 9.392], [0.0, 0.0, 9.392], [-3.125, 0.0, 9.392], [-4.688, 1.624, 9.265], [-7.813, 1.624, 9.265], [-1.563, 4.872, 9.265], [-4.688, -1.624, 9.265], [-7.813, -1.624, 9.265], [-1.563, 1.624, 9.265], [-4.688, -1.624, 7.233], [-7.813, -1.624, 7.233], [-1.563, 1.624, 7.233], [-4.688, 1.624, 7.233], [-7.813, 1.624, 7.233], [-1.563, 4.872, 7.233], [-3.125, 0.0, 7.056], [-6.25, 0.0, 7.056], [0.0, 3.248, 7.056], [-3.125, 3.248, 7.056], [-6.25, 3.248, 7.056], [0.0, 0.0, 7.056]]}}, {"contact_thickness": "5 planes", "contact_strains": [0.0312, -0.0077], "area_A2": 60.9, "weight": 0.5, "values": {"electron_barrier_eV": 0.403, "hole_barrier_eV": 2.585, "work_function_of_slab_underside_eV": 3.697, "vacuum_level_change_on_adding_sheet_eV": 0.063, "rigid_work_of_separation_J_per_m2": 0.67, "spacing_between_outer_planes_A": 2.891}, "largest_force_eV_per_A": 0.017, "structure_from_learned_potential": {"cell_A": [[-0.0, 6.496, 0.0], [-9.376, -3.248, 0.0], [0.0, 0.0, 30.78]], "symbols": ["Ga", "Ga", "Se", "Se", "Ga", "Ga", "Se", "Se", "Ga", "Ga", "Se", "Se", "Ga", "Ga", "Se", "Se", "Ga", "Ga", "Se", "Se", "Ta", "Ta", "Ta", "Ta", "Ta", "Ta", "C", "C", "C", "C", "C", "C", "Ta", "Ta", "Ta", "Ta", "Ta", "Ta", "C", "C", "C", "C", "C", "C", "Ta", "Ta", "Ta", "Ta", "Ta", "Ta", "C", "C", "C", "C", "C", "C", "Ta", "Ta", "Ta", "Ta", "Ta", "Ta", "C", "C", "C", "C", "C", "C", "Ta", "Ta", "Ta", "Ta", "Ta", "Ta", "C", "C", "C", "C", "C", "C"], "positions_A": [[-8.664, 1.114, 22.571], [-8.66, 1.114, 20.115], [-8.7, 3.272, 23.751], [-8.746, 3.268, 18.914], [-4.931, 1.082, 22.58], [-4.928, 1.086, 20.131], [-4.947, 3.276, 23.695], [-4.967, 3.259, 18.999], [-6.849, 4.367, 22.568], [-6.849, 4.367, 20.112], [-6.813, 6.519, 23.759], [-6.768, 6.518, 18.902], [-1.211, 1.089, 22.581], [-1.21, 1.096, 20.131], [-1.186, 3.276, 23.708], [-1.151, 3.26, 18.979], [-3.062, 4.379, 22.56], [-3.06, 4.378, 20.104], [-3.068, 6.516, 23.78], [-3.07, 6.524, 18.878], [0.033, 0.0, 15.852], [-3.121, 0.0, 15.866], [-6.279, 0.001, 15.855], [-0.034, 3.246, 15.828], [-3.129, 3.244, 15.816], [-6.22, 3.245, 15.824], [-7.812, -1.626, 16.017], [-1.561, 1.621, 16.022], [-4.689, 1.622, 16.023], [-7.816, 1.622, 16.018], [-1.564, 4.871, 16.02], [-4.687, 4.87, 16.02], [-7.813, 1.624, 13.699], [-1.563, 4.872, 13.699], [-4.688, 4.872, 13.699], [-7.813, -1.624, 13.699], [-1.563, 1.624, 13.699], [-4.688, 1.624, 13.699], [-6.25, 3.248, 13.761], [0.0, 0.0, 13.761], [-3.125, 0.0, 13.761], [-6.25, 0.0, 13.761], [0.0, 3.248, 13.761], [-3.125, 3.248, 13.761], [-6.25, 0.0, 11.518], [0.0, 3.248, 11.518], [-3.125, 3.248, 11.518], [-6.25, 3.248, 11.518], [0.0, 0.0, 11.518], [-3.125, 0.0, 11.518], [-4.688, 1.624, 11.513], [-7.813, 1.624, 11.513], [-1.563, 4.872, 11.513], [-4.688, -1.624, 11.513], [-7.813, -1.624, 11.513], [-1.563, 1.624, 11.513], [-4.688, -1.624, 9.345], [-7.813, -1.624, 9.345], [-1.563, 1.624, 9.345], [-4.688, 1.624, 9.345], [-7.813, 1.624, 9.345], [-1.563, 4.872, 9.345], [-3.125, 0.0, 9.266], [-6.25, 0.0, 9.266], [0.0, 3.248, 9.266], [-3.125, 3.248, 9.266], [-6.25, 3.248, 9.266], [0.0, 0.0, 9.266], [-3.125, 3.248, 7.21], [-6.25, 3.248, 7.21], [0.0, 0.0, 7.21], [-3.125, 0.0, 7.21], [-6.25, 0.0, 7.21], [0.0, 3.248, 7.21], [-1.563, 4.872, 7.0], [-4.688, -1.624, 7.0], [-7.813, -1.624, 7.0], [-1.563, 1.624, 7.0], [-4.688, 1.624, 7.0], [-7.813, 1.624, 7.0]]}, "structure_after_dft": {"cell_A": [[-0.0, 6.496, 0.0], [-9.376, -3.248, 0.0], [0.0, 0.0, 30.78]], "symbols": ["Ga", "Ga", "Se", "Se", "Ga", "Ga", "Se", "Se", "Ga", "Ga", "Se", "Se", "Ga", "Ga", "Se", "Se", "Ga", "Ga", "Se", "Se", "Ta", "Ta", "Ta", "Ta", "Ta", "Ta", "C", "C", "C", "C", "C", "C", "Ta", "Ta", "Ta", "Ta", "Ta", "Ta", "C", "C", "C", "C", "C", "C", "Ta", "Ta", "Ta", "Ta", "Ta", "Ta", "C", "C", "C", "C", "C", "C", "Ta", "Ta", "Ta", "Ta", "Ta", "Ta", "C", "C", "C", "C", "C", "C", "Ta", "Ta", "Ta", "Ta", "Ta", "Ta", "C", "C", "C", "C", "C", "C"], "positions_A": [[-8.661, 1.11, 22.46], [-8.654, 1.099, 20.026], [-8.699, 3.269, 23.633], [-8.755, 3.252, 18.838], [-4.931, 1.081, 22.473], [-4.93, 1.075, 20.049], [-4.945, 3.274, 23.575], [-4.99, 3.235, 18.886], [-6.848, 4.361, 22.455], [-6.854, 4.35, 20.02], [-6.812, 6.515, 23.641], [-6.76, 6.504, 18.834], [-1.208, 1.086, 22.47], [-1.206, 1.08, 20.045], [-1.188, 3.274, 23.584], [-1.128, 3.237, 18.875], [-3.062, 4.365, 22.43], [-3.06, 4.349, 19.986], [-3.067, 6.506, 23.649], [-3.072, 6.519, 18.822], [0.029, -0.001, 15.911], [-3.122, 0.001, 15.919], [-6.275, 0.001, 15.914], [-0.034, 3.248, 15.888], [-3.129, 3.248, 15.861], [-6.22, 3.247, 15.881], [-7.812, -1.626, 16.024], [-1.563, 1.622, 16.021], [-4.686, 1.623, 16.022], [-7.814, 1.622, 16.025], [-1.565, 4.871, 16.027], [-4.687, 4.871, 16.027], [-7.813, 1.624, 13.781], [-1.563, 4.872, 13.781], [-4.688, 4.872, 13.781], [-7.813, -1.624, 13.781], [-1.563, 1.624, 13.781], [-4.688, 1.624, 13.781], [-6.25, 3.248, 13.779], [0.0, 0.0, 13.779], [-3.125, 0.0, 13.779], [-6.25, 0.0, 13.779], [0.0, 3.248, 13.779], [-3.125, 3.248, 13.779], [-6.25, 0.0, 11.554], [0.0, 3.248, 11.554], [-3.125, 3.248, 11.554], [-6.25, 3.248, 11.554], [0.0, 0.0, 11.554], [-3.125, 0.0, 11.554], [-4.688, 1.624, 11.563], [-7.813, 1.624, 11.563], [-1.563, 4.872, 11.563], [-4.688, -1.624, 11.563], [-7.813, -1.624, 11.563], [-1.563, 1.624, 11.563], [-4.688, -1.624, 9.358], [-7.813, -1.624, 9.358], [-1.563, 1.624, 9.358], [-4.688, 1.624, 9.358], [-7.813, 1.624, 9.358], [-1.563, 4.872, 9.358], [-3.125, 0.0, 9.333], [-6.25, 0.0, 9.333], [0.0, 3.248, 9.333], [-3.125, 3.248, 9.333], [-6.25, 3.248, 9.333], [0.0, 0.0, 9.333], [-3.125, 3.248, 7.252], [-6.25, 3.248, 7.252], [0.0, 0.0, 7.252], [-3.125, 0.0, 7.252], [-6.25, 0.0, 7.252], [0.0, 3.248, 7.252], [-1.563, 4.872, 7.067], [-4.688, -1.624, 7.067], [-7.813, -1.624, 7.067], [-1.563, 1.624, 7.067], [-4.688, 1.624, 7.067], [-7.813, 1.624, 7.067]]}}], "notes_on_the_results": {"notes": ["some of the sheet's atoms lie about a bond's length from the contact's, so mixed states may lie in its gap"]}, "run_times": ["starting structure from the learned potential PET-MAD, 2 runs (68 to 80 atoms): 27 to 29 s each on 16 vCPUs (Intel Xeon).", "r²SCAN+rVV10 relaxation in our DFT code, 2 runs (68 to 80 atoms): 297 to 329 s each on 16 vCPUs (AMD EPYC, Intel Xeon).", "r²SCAN+rVV10 single point in our DFT code, 2 runs (68 to 80 atoms): 131 to 196 s each on 60 vCPUs (Intel Xeon).", "r²SCAN+rVV10 single points on the whole and its two parts in our DFT code, 2 runs (68 to 80 atoms): 163 to 192 s each on 16 vCPUs (AMD EPYC, Intel Xeon)."]}